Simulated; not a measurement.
{"formula": "SrYPt4Si4", "space_group": "P4mm", "property": "electron–phonon coupling and superconductivity", "method": {"name": "An attempt at harmonic phonons and their coupling to the electrons by linear response in PBEsol, with spin–orbit coupling, and then at the isotropic Eliashberg equations, with an assumed μ* of 0.13, the conventional value (arXiv:cond-mat/9604124), which we take at the phonons' root mean square energy", "program": "dft"}, "notes": ["The second relaxation has no spin–orbit coupling.", "It's in PBEsol since we don't run r²SCAN's linear response with spin–orbit coupling."], "caution": "Some of these results are doubtful; see the notes after them.", "values": {"electron_phonon_coupling_lambda": null, "superconducting_temperature_K": null}, "structure": {"cell": {"a": 4.23, "c": 9.909}, "sites": [["Sr", "1a", 0, 0, 0], ["Y", "1b", 0.5, 0.5, 0.4893], ["Pt", "1a", 0, 0, 0.3745], ["Pt", "1b", 0.5, 0.5, 0.1283], ["Pt", "2c", 0.5, 0, 0.7404], ["Si", "1a", 0, 0, 0.6147], ["Si", "1b", 0.5, 0.5, 0.8731], ["Si", "2c", 0.5, 0, 0.2514]], "relaxed_in": "r²SCAN", "starting_structure": "a calculated one, made by putting other elements into a structure from the Materials Project or the Crystallography Open Database and relaxing it with the learned potential PET-OMat"}, "ground_state": {"method": "r²SCAN", "program": "dft", "energy_above_hull_meV_per_atom": 15, "magnetic_order": "none"}, "notes_on_the_results": {"notes": ["No value is given. Its phonons are real at the calculated wavevectors but come out imaginary between them, as they do in a crystal that is nearly unstable, or on a mesh that is too coarse. One such is 3.1i meV, which may be a real instability or the interpolation's fault. There were 2 runs, in which the phonons' mesh, the k-points and the Fermi surface's mesh stood for supercells of the following widths. At 12, 36 and 95 Å, some phonons came out imaginary between the calculated wavevectors, and λ was 0.68. At 15, 31 and 93 Å, some phonons came out imaginary between the calculated wavevectors. No larger mesh was tried, by our limits on a calculation's memory and time. The last run that gave numbers is the one at 12, 36 and 95 Å.", "The run's numbers follow all the same. They may be far off.", "The DFT code relaxed the crystal again in PBEsol, where its volume is 1.7% smaller. Linear response gave its harmonic phonons and their coupling to the electrons, with spin–orbit coupling, on a mesh that stands for a supercell 12 Å wide. The electrons' smearing of 0.4 eV, with which the phonons were calculated, can hide a weak charge-density wave. For the sums over the Fermi surface, the phonons and their coupling were interpolated onto a much denser mesh.", "Coupling: λ = 0.68, with 0.43 states per eV per atom at PBEsol's Fermi level. The phonons that couple have a logarithmic mean of 10.1 meV and a root mean square of 17.2 meV, so λ⟨ω²⟩ = 201 meV². That product goes inversely as the mass of the atoms that move, so it weighs light atoms most, and compares the strength of scattering only between crystals of like masses. The highest phonon is 49.1 meV.", "Phonons under 8.6 meV give half of λ. By wavevector, the 43% of the zone that couples most strongly gives half. The three lowest of the 30 branches give 45%. By the atoms that move, Sr gives 0.03, Y gives 0.04, Pt gives 0.48 and Si gives 0.13.", "Transition: the isotropic Eliashberg equations give 2.4 K with an assumed repulsion of μ* = 0.13 at the phonons' root mean square energy, 3.3 K with 0.10 and 1.7 K with 0.16. McMillan's formula gives 2.8 K, and Allen and Dynes's 2.9 K.", "The anisotropic equations, which let the gap vary over the Fermi surface as it can in a clean crystal, and follow the density of states away from the Fermi level, give 3.0 K. At a quarter of that temperature, the middle 90% of the states at the Fermi level have gaps of 0.26 to 0.67 meV, a spread of 102% of their mean.", "The coupling makes the electrons 1 + λ = 1.68 times as heavy, and with that their heat capacity over the temperature is γ = 17.15 mJ/(mol K²) per formula unit. The bands alone give a plasma energy of E = 4.2 eV and a Fermi speed of v = 0.52 × 10⁶ m/s, in the mean over directions. Without defects, the London penetration depth is then ħc√(1 + λ)/E = 61 nm. Mitrović's fit gives a superconducting gap of Δ = 0.375 meV for the isotropic transition, and so a coherence length of ħv/(πΔ(1 + λ)) = 172 nm.", "With an eighth of the points on the mesh for the Fermi surface, λ comes out 2% higher, and the transition 0.1 K higher. The full mesh's density of states is within 3% of the converged one. These numbers are from the run at 12, 36 and 95 Å. At q = (0, 0, 0.5), q = (0.5, 0, 0.5) and q = (0.5, 0.5, 0.5) in the reciprocal axes of the cell that is given, where a distortion would double the primitive cell, the phonons are merely interpolated, so an instability there could be missed. The usual correction of the interpolated phonons, from a finer mesh of k-points, couldn't be had, so they are interpolated plainly, which can put λ a fifth or more off."], "on_the_method": {"known_error": "In our tests on 11 heavy superconductors it gave 0.4 to 3.4 times the measured transition temperatures, and typically 0.8 times. Those runs had passed the checks that this one failed."}}, "run_times": {"this_property": ["PBEsol single point, 2 runs (10 atoms): 11 s (64 k-points) and 20 s (486 k-points) on 4 vCPUs (Intel Xeon).", "PBEsol relaxation (10 atoms, 256 k-points, 5 steps): 41 s on 4 vCPUs (Intel Xeon).", "PBEsol+SOC DFPT electron–phonon coupling with its ground state, Boltzmann resistivity and Eliashberg equations (10 atoms, 216 k-points, 8-point q-mesh, 4,096-point fine k- and q-mesh): 1.9 h on 60 vCPUs (Intel Xeon).", "PBEsol+SOC DFPT electron–phonon coupling with its ground state, Boltzmann resistivity and Eliashberg equations, completed despite an imaginary phonon (10 atoms, 128 k-points, 16-point q-mesh, 3,456-point fine k- and q-mesh): 69 min on 60 vCPUs (Intel Xeon).", "Together these used 181 vCPU-hours."]}}